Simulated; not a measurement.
{"material": "ZrO2 with Lu on 6.25% of the cation sites and compensating vacancies on 1.56% of the O sites, as a (001) film at -2% biaxial strain", "series": ["ZrO2 with 2 X on cation sites and 1 anion vacancy, in a cell of 32 formula units, as a (001) film at -2% strain: the element X changes", "Fluorite oxides with 2 Lu on cation sites and 1 anion vacancy, in a cell of 32 formula units, as a (001) film at -2% strain: the host changes", "ZrO2 with 2 Lu on cation sites and 1 anion vacancy, in a cell of 32 formula units, as a (001) film: the strain changes"], "method": "Plane-wave PAW DFT in our DFT code, with static nuclei, in a neutral periodic cell of 32 formula units, Zr30Lu2O63. Structures were searched with the learned potential PET-MAD, which also proposed the steps, and relaxed on r²SCAN+rVV10's forces at the k-point (¼, ¼, ¼). Values in r²SCAN, PBEsol and LDA are each relaxed again in that functional, on its own lattice, and HSE06's are single points on the r²SCAN+rVV10 structures. Energies, gaps and charges are taken on four k-points that include Γ, after a search for lower electronic states, which also tries spin in the main method, and in the others if the gap is narrow. A gap is between the last filled and the first empty level there, a defect's included. The smooth cutoff is centred at 570 eV, or 510 eV in HSE06. The film is a bulk cell with no surfaces, whose plane is held at this strain from the same composition's stress-free polar phase (positive is tensile). It can stretch and shear out of that plane. The polar phase's long axis is a, its polar and spacer layers alternate along b, and its polar axis is c. Space groups are those of the pure oxides. Each phase was tested for a plateau by relaxing its atoms further, towards 0.001 eV/Å, and then its cell if they moved, and any fall of over 0.5 meV per formula unit was kept. The cations are in one fixed quasi-random arrangement. Coordinations are Hoppe's effective ones, with their weighted bond lengths. PET-MAD tried each compensating vacancy or guest anion on each site in turn, separately in each stress-free phase. The search for the tetragonal phase leans against forms in which Hf and Zr lose their eighth bond, and of two searches for a sevenfold phase, one that keeps it whole is preferred to one that half collapses. Each rival phase is clamped to the same plane, in the lowest of the orientations that fit it best. The polar phase has the film's named orientation, and is listed again in its own lowest one, which is the fair match for its rivals. Lattices are in the first one's axes. The orientations that are tried follow the pure phase's shape and symmetry, so with dopants or vacancies an untried one can lie lower. The other methods keep the main one's orientations, which needn't be their lowest, as the functionals differ in how far they favour a denser one. A phase that wasn't found may last in an orientation that fits less well. Two cells' levels are lined up by the mean electrostatic potential at their O atoms. There is no vibrational, surface or interface energy.", "known_errors": ["The checks against measurements give mean differences, for r²SCAN+rVV10 unless another method is named. Our marks were set beforehand. A value's is in brackets, and changes between compositions or stresses have to be within 50% of their size, with 80% going the right way.", "The polar phase's lattice constants, against measured ones of HfO2 with Ce, Y or Zr and of ZrO2: 0.6% off on 16 values (mark 1%). This met our marks.", "The HSE06 gap, against a film of Hf0.5Zr0.5O2: 6% too high on 1 value (mark 10%). This met our marks.", "The tetragonal phase's energy over the monoclinic's at 0 K, against the heats of that change in hot HfO2 and ZrO2: 28% too high on 2 values (mark 30%); the change is 98% off. This missed our marks.", "Whether the dopants with which one lab found a high remanent polarisation (Y, La, Sr, Ba, Nd, Sm and Er) favour polar over monoclinic HfO2, at 6.25%, more than those with a low one (Al, Ga, In, Mg, Co and Ni): 42 of 42 pairs go the right way. This met our marks. The order within either group wasn't tested.", "Which way HfO2's phases move with more Y, Sr, Ba, Mg or Ce, against experiment: 5 of 6 go the right way. This met our marks. The wrong one is Mg's.", "Other dopants weren't checked, nor the effects of vacancies or strain.", "VASP's r²SCAN+rVV10 differs by 6% on 23 energies (of 36 meV per formula unit on average).", "In undoped crystals, on 33 energies (of 47 meV per formula unit on average), the differences from the RPA are 6% for r²SCAN+rVV10, 33% for r²SCAN, 13% for PBEsol, 35% for LDA and 50% for HSE06.", "A doped cell's stress-free phases are searched twice, the second time harder. So a lower form may remain.", "Another quasi-random arrangement of the dopants changed 84 energies between phases by 24% on average, and 28 meV per formula unit at most."], "energy_over_the_polar_phase_meV_per_formula_unit": {"monoclinic (P2₁/c)": {"r²SCAN+rVV10": -19.2, "r²SCAN": -33.5, "PBEsol": -34.0, "LDA": -20.5, "HSE06": -40.8, "methods_agree_on_the_sign": "yes"}, "antipolar orthorhombic (Pbca)": {"r²SCAN+rVV10": -40.7, "r²SCAN": -36.0, "PBEsol": -36.8, "LDA": -40.7, "HSE06": -31.9, "methods_agree_on_the_sign": "yes"}, "tetragonal (P4₂/nmc)": {"r²SCAN+rVV10": -9.8, "r²SCAN": -2.0, "PBEsol": -9.7, "LDA": -32.3, "HSE06": -3.8, "methods_agree_on_the_sign": "too close to tell"}, "best-oriented polar": {"r²SCAN+rVV10": -24.8, "r²SCAN": -23.8, "PBEsol": -23.7, "LDA": -25.6, "HSE06": -22.6, "methods_agree_on_the_sign": "yes"}}, "lowest_of_these": {"r²SCAN+rVV10": "antipolar", "r²SCAN": "antipolar", "PBEsol": "antipolar", "LDA": "antipolar", "HSE06": "monoclinic"}, "changes": {"from": "ZrO2 with Lu on 6.25% of the cation sites and compensating vacancies on 1.56% of the O sites, as a (001) film at 0% biaxial strain", "the monoclinic (P2₁/c) phase's energy over that of the polar phase in the film's named orientation, in meV per formula unit": {"r²SCAN+rVV10": 5.7, "r²SCAN": 4.6, "PBEsol": 7.2, "LDA": 9.1, "HSE06": 6.6, "methods_agree_on_the_sign": "yes"}, "the antipolar orthorhombic (Pbca) phase's energy over that of the polar phase in the film's named orientation, in meV per formula unit": {"r²SCAN+rVV10": -32.5, "r²SCAN": -31.6, "PBEsol": -30.7, "LDA": -32.4, "HSE06": -30.1, "methods_agree_on_the_sign": "yes"}, "the tetragonal (P4₂/nmc) phase's energy over that of the polar phase in the film's named orientation, in meV per formula unit": {"r²SCAN+rVV10": -22.1, "r²SCAN": -18.8, "PBEsol": -23.9, "LDA": -33.0, "HSE06": -22.1, "methods_agree_on_the_sign": "yes"}, "the best-oriented polar phase's energy over that of the polar phase in the film's named orientation, in meV per formula unit": {"r²SCAN+rVV10": -24.8, "r²SCAN": -23.8, "PBEsol": -23.7, "LDA": -25.6, "HSE06": -22.6, "methods_agree_on_the_sign": "yes"}, "the polar phase's gap, in eV": {"r²SCAN+rVV10": -0.03, "r²SCAN": -0.02, "PBEsol": -0.03, "LDA": -0.01, "HSE06": -0.01, "methods_agree_on_the_sign": "too close to tell"}, "the polar phase's last filled and first empty levels, in eV": {"HSE06": [0.05, 0.04]}}, "phases": {"polar orthorhombic (Pca2₁)": {"search": "PET-MAD relaxed 17 starts, of which 17 kept this phase, and r²SCAN+rVV10 refined 1.", "r²SCAN+rVV10": {"a_b_c_A": [5.169, 4.97, 5.176], "angles_deg": [89.7, 89.9, 90.0], "volume_per_cation_site_A3": 33.24, "by_element": {"Lu": {"coordination": 6.4, "bond_A": 2.201, "bader_charge_e": 2.2}, "Zr": {"coordination": 6.7, "bond_A": 2.128, "bader_charge_e": 2.68}, "O": {"coordination": 3.4, "bond_A": 2.13, "bader_charge_e": -1.35}}, "mean_anion_shifts_from_fluorite_A": {"tetragonal_along_a": 0.332, "polar_along_c": 0.285, "antipolar_along_c": 0.279}, "mean_stress_in_the_plane_GPa": -9.5, "rms_shift_from_the_pure_phase_A": 0.09}, "r²SCAN": {"a_b_c_A": [5.183, 4.981, 5.188], "angles_deg": [89.7, 89.9, 90.0]}, "PBEsol": {"a_b_c_A": [5.155, 4.96, 5.165], "angles_deg": [89.7, 89.8, 90.0]}, "LDA": {"a_b_c_A": [5.111, 4.926, 5.129], "angles_deg": [89.7, 89.8, 90.0]}, "gap_eV": {"r²SCAN+rVV10": 3.7, "r²SCAN": 3.78, "PBEsol": 3.31, "LDA": 3.29, "HSE06": 4.84}, "lowest_sites_found": [{"what": "anion vacancy", "bonded_sites": ["Lu", "Zr", "Zr"], "nearest_dopant_A": 2.0}]}, "monoclinic (P2₁/c)": {"search": "PET-MAD relaxed 20 starts, of which 20 kept this phase, and r²SCAN+rVV10 refined 2.", "r²SCAN+rVV10": {"a_b_c_A": [5.169, 4.97, 5.376], "angles_deg": [97.8, 90.0, 90.0], "volume_per_cation_site_A3": 34.2, "by_element": {"Lu": {"coordination": 6.2, "bond_A": 2.186, "bader_charge_e": 2.19}, "Zr": {"coordination": 6.6, "bond_A": 2.121, "bader_charge_e": 2.67}, "O": {"coordination": 3.4, "bond_A": 2.124, "bader_charge_e": -1.34}}, "mean_stress_in_the_plane_GPa": -9.5}, "r²SCAN": {"a_b_c_A": [5.183, 4.981, 5.409], "angles_deg": [98.0, 90.0, 90.0]}, "PBEsol": {"a_b_c_A": [5.155, 4.96, 5.383], "angles_deg": [98.2, 90.0, 90.0]}, "LDA": {"a_b_c_A": [5.111, 4.926, 5.335], "angles_deg": [98.2, 90.0, 90.0]}, "gap_eV": {"r²SCAN+rVV10": 3.93, "r²SCAN": 4.01, "PBEsol": 3.53, "LDA": 3.47, "HSE06": 5.1}, "last_filled_and_first_empty_levels'_shifts_from_the_polar_phase_eV": {"HSE06": [-0.16, 0.1]}, "lowest_sites_found": [{"what": "anion vacancy", "bonded_sites": ["Lu", "Zr", "Zr"], "nearest_dopant_A": 2.0}]}, "antipolar orthorhombic (Pbca)": {"search": "PET-MAD relaxed 18 starts, of which 18 kept this phase, and r²SCAN+rVV10 refined 1.", "r²SCAN+rVV10": {"a_b_c_A": [5.169, 4.97, 5.277], "angles_deg": [90.3, 89.9, 90.0], "volume_per_cation_site_A3": 33.89, "by_element": {"Lu": {"coordination": 6.4, "bond_A": 2.219, "bader_charge_e": 2.2}, "Zr": {"coordination": 6.7, "bond_A": 2.146, "bader_charge_e": 2.69}, "O": {"coordination": 3.4, "bond_A": 2.147, "bader_charge_e": -1.35}}, "mean_stress_in_the_plane_GPa": -0.1}, "r²SCAN": {"a_b_c_A": [5.183, 4.981, 5.287], "angles_deg": [90.3, 89.9, 90.0]}, "PBEsol": {"a_b_c_A": [5.155, 4.96, 5.265], "angles_deg": [90.3, 89.9, 90.0]}, "LDA": {"a_b_c_A": [5.111, 4.926, 5.227], "angles_deg": [90.3, 89.9, 90.0]}, "gap_eV": {"r²SCAN+rVV10": 3.78, "r²SCAN": 3.87, "PBEsol": 3.4, "LDA": 3.35, "HSE06": 4.94}, "last_filled_and_first_empty_levels'_shifts_from_the_polar_phase_eV": {"HSE06": [-0.16, -0.06]}, "lowest_sites_found": [{"what": "anion vacancy", "bonded_sites": ["Lu", "Zr", "Zr"], "nearest_dopant_A": 2.0}]}, "tetragonal (P4₂/nmc)": {"search": "PET-MAD relaxed 18 starts, of which 18 kept this phase, and r²SCAN+rVV10 refined 2.", "r²SCAN+rVV10": {"a_b_c_A": [5.169, 4.97, 5.131], "angles_deg": [90.3, 90.0, 90.0], "volume_per_cation_site_A3": 32.95, "by_element": {"Lu": {"coordination": 7.6, "bond_A": 2.27, "bader_charge_e": 2.23}, "Zr": {"coordination": 6.9, "bond_A": 2.15, "bader_charge_e": 2.69}, "O": {"coordination": 3.5, "bond_A": 2.157, "bader_charge_e": -1.35}}, "mean_stress_in_the_plane_GPa": -6.6, "rms_shift_from_the_pure_phase_A": 0.12, "share_of_Hf_and_Zr_with_eight_bonds_of_those_that_vacancies_allow": 0.99}, "r²SCAN": {"a_b_c_A": [5.183, 4.981, 5.143], "angles_deg": [90.3, 90.0, 90.0]}, "PBEsol": {"a_b_c_A": [5.155, 4.96, 5.117], "angles_deg": [90.3, 90.0, 90.0]}, "LDA": {"a_b_c_A": [5.111, 4.926, 5.073], "angles_deg": [90.3, 90.0, 90.0]}, "gap_eV": {"r²SCAN+rVV10": 4.31, "r²SCAN": 4.36, "PBEsol": 3.77, "LDA": 3.7, "HSE06": 5.53}, "last_filled_and_first_empty_levels'_shifts_from_the_polar_phase_eV": {"HSE06": [-0.04, 0.65]}, "lowest_sites_found": [{"what": "anion vacancy", "bonded_sites": ["Zr", "Zr", "Zr", "Zr"], "nearest_dopant_A": 4.0}]}, "best-oriented polar": {"search": "PET-MAD relaxed 18 starts, of which 18 kept this phase, and r²SCAN+rVV10 refined 2.", "r²SCAN+rVV10": {"a_b_c_A": [5.169, 4.97, 5.298], "angles_deg": [90.2, 89.8, 90.0], "volume_per_cation_site_A3": 34.02, "by_element": {"Lu": {"coordination": 6.3, "bond_A": 2.217, "bader_charge_e": 2.2}, "Zr": {"coordination": 6.6, "bond_A": 2.141, "bader_charge_e": 2.69}, "O": {"coordination": 3.4, "bond_A": 2.143, "bader_charge_e": -1.35}}, "mean_stress_in_the_plane_GPa": -1.2}, "r²SCAN": {"a_b_c_A": [5.183, 4.981, 5.313], "angles_deg": [90.2, 89.8, 90.0]}, "PBEsol": {"a_b_c_A": [5.155, 4.96, 5.285], "angles_deg": [90.2, 89.8, 90.0]}, "LDA": {"a_b_c_A": [5.111, 4.926, 5.242], "angles_deg": [90.2, 89.8, 90.0]}, "gap_eV": {"r²SCAN+rVV10": 3.74, "r²SCAN": 3.82, "PBEsol": 3.36, "LDA": 3.32, "HSE06": 4.87}, "last_filled_and_first_empty_levels'_shifts_from_the_polar_phase_eV": {"HSE06": [-0.08, -0.04]}}, "non-polar orthorhombic (Pbcn)": {"not_found": "It wasn't found without stress, so it wasn't tried as a film."}}, "r²SCAN+rVV10_structure_of_the_polar_phase": {"cell_A": [[10.338, 0.0, 0.0], [0.0, 9.939, 0.0], [0.025, 0.048, 10.352]], "fractional_positions": {"Lu": "0.0140 0.0062 0.0027; 0.2312 0.5188 0.2593", "Zr": "0.0161 0.0099 0.4977; 0.9841 0.2419 0.2477; 0.9822 0.2400 0.7494; 0.0173 0.5091 0.0003; 0.0145 0.5101 0.5024; 0.9836 0.7416 0.2490; 0.9827 0.7404 0.7508; 0.2354 0.0134 0.2516; 0.2318 0.0067 0.7468; 0.2584 0.2331 0.9838; 0.2650 0.2409 0.5016; 0.2334 0.5094 0.7482; 0.2646 0.7409 0.9977; 0.2655 0.7439 0.5021; 0.5149 0.0087 0.0044; 0.5165 0.0061 0.5037; 0.5013 0.2361 0.2599; 0.4857 0.2403 0.7514; 0.5133 0.5103 0.9970; 0.5135 0.5124 0.4972; 0.4829 0.7417 0.2481; 0.4843 0.7403 0.7500; 0.7399 0.0069 0.2504; 0.7345 0.0087 0.7524; 0.7665 0.2408 0.9996; 0.7684 0.2413 0.5015; 0.7320 0.5116 0.2487; 0.7328 0.5091 0.7484; 0.7673 0.7383 0.9963; 0.7662 0.7411 0.4999", "O": "0.1386 0.1499 0.1254; 0.1202 0.1517 0.3743; 0.1297 0.1465 0.6230; 0.1205 0.1473 0.8678; 0.0789 0.4023 0.1740; 0.1809 0.4125 0.4437; 0.0631 0.4129 0.6857; 0.1870 0.4119 0.9322; 0.1261 0.6548 0.1234; 0.1168 0.6507 0.3780; 0.1315 0.6468 0.6258; 0.1180 0.6430 0.8740; 0.0665 0.9162 0.1980; 0.1887 0.9178 0.4355; 0.0650 0.9100 0.6779; 0.1870 0.9070 0.9233; 0.3815 0.1383 0.1290; 0.3728 0.1069 0.3767; 0.3827 0.1058 0.6258; 0.3686 0.0986 0.8749; 0.4207 0.3512 0.4095; 0.3156 0.3372 0.6823; 0.4293 0.3394 0.9321; 0.3802 0.6033 0.1244; 0.3714 0.6145 0.3799; 0.3811 0.6034 0.6258; 0.3678 0.6048 0.8736; 0.3198 0.8490 0.1732; 0.4347 0.8431 0.4291; 0.3178 0.8388 0.6799; 0.4381 0.8376 0.9327; 0.6369 0.1447 0.1286; 0.6229 0.1428 0.3807; 0.6330 0.1466 0.6285; 0.6149 0.1453 0.8794; 0.5531 0.4102 0.1773; 0.6755 0.4052 0.4241; 0.5642 0.4094 0.6758; 0.6807 0.4092 0.9281; 0.6295 0.6461 0.1246; 0.6181 0.6471 0.3742; 0.6299 0.6455 0.6234; 0.6191 0.6461 0.8733; 0.5638 0.9172 0.1867; 0.6859 0.9109 0.4328; 0.5650 0.9115 0.6830; 0.6826 0.9128 0.9358; 0.8805 0.1090 0.1298; 0.8697 0.1048 0.3770; 0.8817 0.1031 0.6250; 0.8638 0.1081 0.8731; 0.8148 0.3435 0.1808; 0.9318 0.3418 0.4289; 0.8154 0.3403 0.6783; 0.9358 0.3375 0.9328; 0.8803 0.6019 0.1246; 0.8661 0.6033 0.3741; 0.8800 0.6045 0.6254; 0.8675 0.5972 0.8739; 0.8159 0.8384 0.1776; 0.9344 0.8384 0.4327; 0.8131 0.8380 0.6820; 0.9301 0.8311 0.9257"}}, "run_times": ["one phase's search with PET-MAD, and its r²SCAN+rVV10 relaxations in our DFT code, 10 runs (95 atoms): 567 to 3,519 s each on 4 vCPUs (AMD EPYC).", "tighter r²SCAN+rVV10 relaxations of the phases in our DFT code, 6 runs (95 atoms): 61 to 254 s each on 8 vCPUs (AMD EPYC 9755, Intel Xeon, Intel Xeon 6975P-C).", "one phase's r²SCAN+rVV10 relaxations in our DFT code as a clamped film, with starts and steps from PET-MAD, 5 runs (95 atoms): 189 to 320 s each on 8 vCPUs (AMD EPYC 9755, Intel Xeon).", "r²SCAN+rVV10 single points in our DFT code, with a search for lower electronic states and Bader charges (95 atoms): 1,481 s on 8 vCPUs (AMD EPYC 9755).", "the phases, bands and saddle relaxed again in r²SCAN, in our DFT code, with steps from PET-MAD (95 atoms): 2,121 s on 8 vCPUs (AMD EPYC 9755).", "tighter r²SCAN relaxations of the phases in our DFT code (95 atoms): 290 s on 8 vCPUs (AMD EPYC 9755).", "r²SCAN single points in our DFT code, with a search for lower electronic states (95 atoms): 681 s on 8 vCPUs (AMD EPYC 9755).", "the phases, bands and saddle relaxed again in PBEsol, in our DFT code, with steps from PET-MAD (95 atoms): 1,398 s on 8 vCPUs (AMD EPYC 9755).", "tighter PBEsol relaxations of the phases in our DFT code (95 atoms): 236 s on 8 vCPUs (AMD EPYC 9755).", "PBEsol single points in our DFT code, with a search for lower electronic states (95 atoms): 170 s on 8 vCPUs (AMD EPYC 9755).", "the phases, bands and saddle relaxed again in LDA, in our DFT code, with steps from PET-MAD (95 atoms): 1,315 s on 8 vCPUs (AMD EPYC 9755).", "tighter LDA relaxations of the phases in our DFT code (95 atoms): 135 s on 8 vCPUs (AMD EPYC 9755).", "LDA single points in our DFT code, with a search for lower electronic states (95 atoms): 140 s on 8 vCPUs (AMD EPYC 9755).", "HSE06 single points in our DFT code, with a search for lower electronic states (95 atoms): 63 s on one H100."]}